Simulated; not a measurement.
{"formula": "Nb4MoRu", "space_group": "P4/mmm", "property": "optical response and colour of a metal", "method": {"name": "r²SCAN", "program": "dft", "known_error": "In our tests on 21 metals, its reflectance near 633 nm missed the measured one by 4 percentage points in the median, but by 19 to 28 in copper, TiN and AuAl₂, and in an earlier test by 38 in VN."}, "notes": ["The spectrum is that of independent particles, without local fields or spin–orbit coupling. The free electrons' damping isn't calculated, but taken as 0.1 eV. The transitions between bands are smeared by 0.1 eV, and their lifetimes, which would smooth peaks and dips, are left out.", "A reflectance is a flat surface's at normal incidence, and the colour is that of its mirror reflection in daylight. They and ε are means over polarisations. The film is free-standing and has that mean ε, and the sunlight is AM1.5G. The sphere is far smaller than the wavelength, and a value for a range is a mean over photon energy.", "The lowest plasmon is taken as the first energy at which ε₁ rises through zero with an ε₂ under 2, or under 5 if that zero is sharp. The strongest peak of energy loss can lie far higher. Over 8 eV ε₁ often grazes zero, so the plasmon can be many eV wide, and another zero could have counted. Its energy hasn't been tested against measurement."], "values": {"unscreened_plasma_energy_of_free_electrons_eV": 5.77, "least_unscreened_plasma_energy_over_polarisations_eV": 4.62, "polarisation_of_plasmon_and_onset": "across c", "lowest_plasmon_eV": 10.78, "interband_onset_eV": null, "reflectance_percent": {"450 nm": 61, "550 nm": 62, "633 nm": 62, "650 nm": 62}, "permittivity_at_633_nm": {"ε1": -0.85, "ε2": 34}, "interband_ε2": {"0.5 eV": 90, "0.75 eV": 58, "1 eV": 48, "1.25 eV": 40, "1.5 eV": 35, "2 eV": 33, "3 eV": 22, "5 eV": 17}, "plasmonic_quality_−ε1/ε2_at_633_nm": 0.03, "colour_CIELAB": {"L*": 83, "a*": -1, "b*": 1, "C*": 1}, "sunlight_absorbed_by_an_opaque_piece_percent": 34, "daylight_through_a_10_nm_film_percent": 13, "width_of_hyperbolic_range_eV": 0.0, "absorption_of_a_small_sphere_in_water_um2_per_um3": {"400 to 700 nm": 9.6, "700 to 1350 nm": 3.7}, "mean_interband_ε2_from_800_to_2500_nm": 51}, "structure": {"cell": {"a": 3.213, "c": 9.777}, "sites": [["Nb", "2g", 0, 0, 0.3389], ["Nb", "2h", 0.5, 0.5, 0.163], ["Mo", "1a", 0, 0, 0], ["Ru", "1d", 0.5, 0.5, 0.5]], "relaxed_in": "r²SCAN", "starting_structure": "a calculated one from the Alexandria database"}, "ground_state": {"method": "r²SCAN", "program": "dft", "energy_above_hull_meV_per_atom": 13, "magnetic_order": "none"}, "notes_on_the_results": {"notes": ["The free electrons' plasma energy is 5.77 eV (6.3 across c and 4.6 along c). The plasmon is given for light polarised across c, where the crystal conducts best. That polarisation's ε₁ first rises through zero at 1.70 eV, but with an ε₂ of 32 that is too damped to count as a plasmon. The lowest zero that is sharp, or has little loss, is the plasmon at 10.78 eV.", "For light polarised across c, the ε₂ of the transitions between bands is already over 1 at 0.3 eV, the lowest energy that is looked at, so no onset is given. A clear window, in which it stays under 1 just above the plasmon, is looked for only where the plasmon lies under 5 eV.", "At 633 nm, by axis, ε is 0.89 + 32i across c and −4.3 + 37i along c. Depending on the polarisation, it reflects 61% across c and 65% along c, a contrast of 4 points.", "The absorption of a small sphere of it in water has no strong, clear peak between 0.5 and 5 eV, but rises to 28 μm² per μm³ by 5 eV. The sphere's plasmon needs ε₁ near −3.5 and a small ε₂.", "From 1.71 eV to 2.32 eV, ε₁ is negative for one polarisation and positive for another, and that is the widest of several such stretches. But to count as hyperbolic it has to be larger in size than ε₂ in both, and no such range is 0.05 eV wide. Within that stretch it comes nearest at 1.88 eV, where ε is 1.3 + 32i across c and −2.9 + 38i along c."]}, "run_times": {"this_property": ["r²SCAN single point with independent-particle optics (6 atoms, 588 k-points, 147-point k-mesh for the optics, 103 bands, k·p interpolation between the k-points): 45 s on 4 vCPUs (AMD EPYC)."]}}